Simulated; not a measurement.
{"formula": "K2ScCrS4", "space_group": "P2/m", "property": "refractive index and optical absorption", "method": {"name": "r²SCAN by independent particles, moved to HSE06's gap, without excitons, local fields, phonons or spin–orbit coupling", "program": "dft", "known_error": "We have no test on magnets, and in our tests on 54 other crystals with direct gaps over 1.2 eV, it missed the refractive index measured below the gap by 3% on average."}, "notes": ["In a magnet one shift for all transitions is crude, and those within an ion's own shell, which colour many such crystals, are missing.", "HSE06 can open a false gap in a magnetic chalcogenide, pnictide or intermetallic compound of V, Cr, Fe, Co or Ni that is really a metal, or make a real gap far too wide: in one of our tests three times the measured one.", "The onsets share the error of HSE06's gap. In our tests on 44 magnetic insulators of 3d metals, HSE06 missed the measured gap, mostly an edge of absorption, by 0.7 eV on average, and was usually too wide.", "The remaining notes are on the crystal's structure and ground state.", "r²SCAN can choose the wrong magnetic order, or give one to a crystal that really has none."], "caution": "The crystal's structure or ground state is in some doubt; see the notes after the results.", "structure": {"cell": {"a": 6.451, "b": 3.739, "c": 7.528, "beta": 106.79}, "sites": [["K", "1a", 0, 0, 0], ["K", "1e", 0.5, 0.5, 0], ["Sc", "1f", 0, 0.5, 0.5], ["Cr", "1g", 0.5, 0, 0.5], ["S", "2m", 0.2418, 0, 0.6901], ["S", "2n", 0.2848, 0.5, 0.3172]], "relaxed_in": "r²SCAN", "starting_structure": "a calculated one from the Alexandria database"}, "values": {"refractive_index_at_long_wavelengths": 2.38, "electronic_permittivity": 5.66, "refractive_index_at_589_nm": 2.58, "refractive_index_at_589_nm_by_polarisation": {"perpendicular to the ab plane": 2.38, "along a": 2.67, "along b": 2.69}, "birefringence_at_long_wavelengths": 0.208, "birefringence_at_589_nm": 0.313, "abbe_number": null, "onset_of_direct_absorption_at_1_per_μm_eV": 2.72, "onset_above_band_gap_eV": 0.25, "onset_of_direct_absorption_at_10_per_μm_eV": 2.93, "direct_absorption_at_589_nm_per_μm": 0, "efficiency_of_an_ideal_solar_cell_0.5_μm_thick_by_direct_absorption_percent": 8.1}, "ground_state": {"method": "r²SCAN", "program": "dft", "energy_above_hull_meV_per_atom": 26, "magnetic_order": "antiferromagnetic"}, "notes_on_the_results": {"notes": ["Every transition is moved up by 0.64 eV, which makes the least direct gap 2.62 eV, as in HSE06. The band gap in HSE06 is 2.47 eV, and without phonons nothing is absorbed between the two.", "The transition across r²SCAN's least direct gap is weak: its Kane energy 2|p|²/m is 0.26 eV, as a mean over polarisations. The first transition at that point whose mean Kane energy is 1 eV or more lies 0.75 eV higher.", "Some polarisation reaches 1 per μm at 2.65 eV, and at 2.80 eV all of them do, a spread of 0.14 eV. The first polarisation lies at 32° from a and the last along b, 90° apart.", "Up to 10 eV, the mean ε₂, smoothed by 0.1 eV, has peaks of 6.7 at 4.6 eV, 7.9 at 5.9 eV and 4.4 at 9.0 eV.", "The mean index rises by 0.2379 from 656 to 486 nm, for an Abbe number of 6.7, which doesn't count, since the crystal absorbs at or near those wavelengths.", "Sunlight (AM1.5G) offers 6.5 mA/cm² above the band gap of 2.47 eV, of which a film 500 nm thick on a mirror, with no reflection at its front, absorbs 4.1 by direct transitions. With only the radiative loss of a perfect absorber with that gap, a film's efficiency would be 8.1%.", "The remaining notes are on the crystal's structure and ground state.", "Without a U, the gap in r²SCAN of a compound with moments on an open d shell can be several times too narrow."]}, "run_times": {"this_property": ["HSE06 single point with band energies (16 atoms, 30 k-points, bands at 8 k-points, spin-polarised): 98 s on 16 vCPUs (Intel Xeon).", "r²SCAN single point with independent-particle optics (16 atoms, 120 k-points, 153 bands, k·p interpolation between the k-points, spin-polarised): 2.4 min on 16 vCPUs (Intel Xeon).", "r²SCAN single point with independent-particle optics (16 atoms, 120 k-points, 1 k-point for the optics, 47 empty bands, spin-polarised): 85 s on 16 vCPUs (Intel Xeon).", "Together these used 87 vCPU-minutes."]}}